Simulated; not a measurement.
{"formula": "Fe3Cr12S20", "space_group": "P-1", "property": "electric field gradients and quadrupole couplings", "method": {"name": "r²SCAN", "program": "dft", "known_error": "In our tests on 74 crystals, none a known magnet or with a U, 83 quadrupole couplings lay typically 10% from the measured ones, but small ones can be far off, and in four salts with nearly degenerate d orbitals Fe's Mössbauer splittings were mostly 1.6 to 3 times too large."}, "notes": ["The gradients are for atoms at rest. Vzz is the tensor's principal value of largest size. A coupling is the size of eQVzz/h, for the isotope's tabulated quadrupole moment Q (Stone, IAEA, INDC(NDS)-0833, 2021). A site's number counts its element's sites in the structure's order.", "The gradients are those of the magnetic state, whose order, uneven filling of the orbitals or slight distortion can give a site a gradient or an asymmetry that the structure's symmetry forbids. Where it makes a site's atoms differ, the largest is given. An NQR line leaves out the hyperfine field of that order, which would split it.", "The remaining notes are on the crystal's structure and ground state.", "Without a U, r²SCAN can turn an insulating sulfide or selenide with moments into a metal, as r²SCAN did GaV₄S₈ in our tests, though most such metals had no gap in HSE06 either.", "r²SCAN can give a metal moments that are too large, or that the real one lacks, and can choose the wrong order.", "r²SCAN's large moments on Cr made several metals' volumes over 5% too large in our tests.", "r²SCAN puts the magnetic metals Cr, Fe and Co too low in energy beside many of their compounds, so this crystal's energy above the hull may be too high."], "caution": "Some of these results are doubtful; see the notes after them.", "structure": {"cell": {"a": 8.233, "b": 8.274, "c": 9.186, "alpha": 76.9, "beta": 76.46, "gamma": 86.72}, "sites": [["Fe", "1a", 0, 0, 0], ["Fe", "2i", 0.3984, 0.3976, 0.3982], ["Cr", "2i", 0.06, 0.5295, 0.8059], ["Cr", "2i", 0.1449, 0.6655, 0.3925], ["Cr", "2i", 0.2002, 0.1997, 0.2001], ["Cr", "2i", 0.256, 0.7349, 0.0105], ["Cr", "2i", 0.3451, 0.8655, 0.5928], ["Cr", "2i", 0.4607, 0.9276, 0.2079], ["S", "2i", 0.001, 0.2558, 0.8053], ["S", "2i", 0.1012, 0.3684, 0.3954], ["S", "2i", 0.0975, 0.828, 0.804], ["S", "2i", 0.2016, 0.9421, 0.3925], ["S", "2i", 0.1999, 0.458, 1.0085], ["S", "2i", 0.3022, 0.5707, 0.5957], ["S", "2i", 0.2971, 0.0322, 0.0064], ["S", "2i", 0.3976, 0.1427, 0.5927], ["S", "2i", 0.4011, 0.6547, 0.2072], ["S", "2i", 0.5024, 0.7726, 0.7981]], "relaxed_in": "r²SCAN", "starting_structure": "a calculated one from the Materials Project"}, "values": {"sites": {"Fe1": {"Vzz_1e21_V_per_m2": 13.6, "asymmetry": 0.31}, "Fe2": {"Vzz_1e21_V_per_m2": 13.2, "asymmetry": 0.33}, "Cr1": {"Vzz_1e21_V_per_m2": -0.94, "asymmetry": 0.51, "isotope": "53Cr", "quadrupole_coupling_size_MHz": 3.41, "highest_NQR_line_MHz": 1.78}, "Cr2": {"Vzz_1e21_V_per_m2": 0.71, "asymmetry": 0.83, "isotope": "53Cr", "quadrupole_coupling_size_MHz": 2.59, "highest_NQR_line_MHz": 1.43}, "Cr3": {"Vzz_1e21_V_per_m2": -2.49, "asymmetry": 0.52, "isotope": "53Cr", "quadrupole_coupling_size_MHz": 9.01, "highest_NQR_line_MHz": 4.71}, "Cr4": {"Vzz_1e21_V_per_m2": -0.86, "asymmetry": 0.07, "isotope": "53Cr", "quadrupole_coupling_size_MHz": 3.11, "highest_NQR_line_MHz": 1.56}, "Cr5": {"Vzz_1e21_V_per_m2": -0.62, "asymmetry": 0.74, "isotope": "53Cr", "quadrupole_coupling_size_MHz": 2.25, "highest_NQR_line_MHz": 1.23}, "Cr6": {"Vzz_1e21_V_per_m2": 0.56, "asymmetry": 0.77, "isotope": "53Cr", "quadrupole_coupling_size_MHz": 2.02, "highest_NQR_line_MHz": 1.11}, "S1": {"Vzz_1e21_V_per_m2": 1.37, "asymmetry": 0.66, "Vzz_axis": "at 55° to its shortest bond (to Cr)", "isotope": "33S", "quadrupole_coupling_size_MHz": 2.3, "highest_NQR_line_MHz": 1.23}, "S2": {"Vzz_1e21_V_per_m2": 2.62, "asymmetry": 0.9, "Vzz_axis": "at 65° to its shortest bond (to Cr)", "isotope": "33S", "quadrupole_coupling_size_MHz": 4.39, "highest_NQR_line_MHz": 2.47}, "S3": {"Vzz_1e21_V_per_m2": 2.68, "asymmetry": 0.91, "Vzz_axis": "at 66° to its shortest bond (to Cr)", "isotope": "33S", "quadrupole_coupling_size_MHz": 4.5, "highest_NQR_line_MHz": 2.55}, "S4": {"Vzz_1e21_V_per_m2": 2.55, "asymmetry": 0.55, "Vzz_axis": "towards a neighbouring Cr", "isotope": "33S", "quadrupole_coupling_size_MHz": 4.28, "highest_NQR_line_MHz": 2.25}, "S5": {"Vzz_1e21_V_per_m2": 2.59, "asymmetry": 0.66, "Vzz_axis": "towards a neighbouring Cr", "isotope": "33S", "quadrupole_coupling_size_MHz": 4.34, "highest_NQR_line_MHz": 2.32}, "S6": {"Vzz_1e21_V_per_m2": 1.85, "asymmetry": 0.73, "Vzz_axis": "at 89° to its shortest bond (to Cr)", "isotope": "33S", "quadrupole_coupling_size_MHz": 3.1, "highest_NQR_line_MHz": 1.68}, "S7": {"Vzz_1e21_V_per_m2": 2.57, "asymmetry": 0.74, "Vzz_axis": "at 67° to its shortest bond (to Cr)", "isotope": "33S", "quadrupole_coupling_size_MHz": 4.32, "highest_NQR_line_MHz": 2.35}, "S8": {"Vzz_1e21_V_per_m2": 1.39, "asymmetry": 0.69, "Vzz_axis": "at 57° to its shortest bond (to Cr)", "isotope": "33S", "quadrupole_coupling_size_MHz": 2.33, "highest_NQR_line_MHz": 1.26}, "S9": {"Vzz_1e21_V_per_m2": 1.28, "asymmetry": 0.82, "Vzz_axis": "at 60° to its shortest bond (to Cr)", "isotope": "33S", "quadrupole_coupling_size_MHz": 2.15, "highest_NQR_line_MHz": 1.19}, "S10": {"Vzz_1e21_V_per_m2": 2.64, "asymmetry": 0.97, "isotope": "33S", "quadrupole_coupling_size_MHz": 4.43, "highest_NQR_line_MHz": 2.54}}}, "ground_state": {"method": "r²SCAN", "program": "dft", "energy_above_hull_meV_per_atom": 19, "magnetic_order": "ferrimagnetic", "kind_of_order_is_decided_in_this_method": false}, "notes_on_the_results": {"notes": ["By Löwdin's projections, S10's p orbital along the axis of Vzz holds 1.56 electrons, and the two across it 1.62 each on average; S2's p orbital along the axis of Vzz holds 1.56 electrons, and the two across it 1.62 each on average; S3's p orbital along the axis of Vzz holds 1.56 electrons, and the two across it 1.62 each on average. These counts move charge from anions to cations, so they compare only between sites with like neighbours, and to about 0.03 electron. In our tests an imbalance of under 0.2 electron followed the gradient poorly.", "At Fe1, Fe2, Cr1, Cr2, Cr3, Cr4, Cr5 and Cr6, a coarser mesh of k-points may change the gradient by up to a quarter, or by 0.04 × 10²¹ V/m² where it is small.", "Where the asymmetry is near 1, Vzz's sign and axis say little.", "The remaining notes are on the crystal's structure and ground state.", "The magnetic order is undecided, since the lowest states are too close to rank with confidence."]}, "run_times": {"this_property": ["r²SCAN single point with electric field gradients, 2 runs (35 atoms, spin-polarised): 3.5 min (96 k-points) and 6.0 min (196 k-points) on 16 vCPUs (AMD EPYC).", "r²SCAN single point (35 atoms, 144 k-points, spin-polarised): 5.8 min on 16 vCPUs (AMD EPYC).", "Together these used 4.1 vCPU-hours."]}}